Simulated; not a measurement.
{"formula": "Y6Si2AsTe3", "space_group": "C2/m", "property": "relaxed structure and formation energy", "method": {"name": "r²SCAN+rVV10", "program": "dft"}, "notes": ["A learned potential took the relaxation's first steps, and DFT finished it. No distortion of lower symmetry was looked for, except any that an order of spins or orbitals brings, so the crystal may be unstable against one.", "The values with spin–orbit coupling rest on a further run, with no atom moved. All the others leave it out.", "The hull is built from a list of measured and predicted phases of these elements, in the same method. Most of those were relaxed by a learned potential and then loosely by DFT, which in a few left the potential's cell as it was.", "In our tests the cohesive energies of 22 transition metals missed by 0.4 eV per atom on average, and a compound carries its elements' errors in proportion.", "The states at the Fermi level are averaged over about 0.1 eV.", "A label such as Y1 counts that element's sites, in the structure's order.", "Our list of phases has no other structure of this formula, so none was compared."], "values": {"formation_energy_eV_per_atom": -1.488, "energy_above_hull_meV_per_atom": 0, "cohesive_energy_eV_per_atom": 5.34, "band_gap_eV": 0.0, "states_at_fermi_level_per_eV_per_atom": 0.2, "unenhanced_sommerfeld_coefficient_mJ_per_K2_per_mol_of_atoms": 0.47, "density_g_per_cm3": 5.36, "volume_Å3_per_atom": 27.04, "magnetic_order": "none", "formation_energy_with_spin_orbit_eV_per_atom": -1.484, "band_gap_with_spin_orbit_eV": 0.0, "states_at_fermi_level_with_spin_orbit_per_eV_per_atom": 0.2, "dimensions_of_bonding": 3, "is_polar": false, "nearest_neighbours_Å": {"Y–Si": 2.83, "Y–As": 2.89, "Y–Te": 3.12}, "neighbours": {"Y1": "2 Si at 2.86 Å, 1 As at 2.92 Å and 3 Te (2 at 3.13 and 1 at 3.14 Å)", "Y2": "3 Si at 2.88 Å and 3 Te (1 at 3.14 and 2 at 3.15 Å)", "Y3": "1 Si at 2.83 Å, 2 As at 2.89 Å and 3 Te (2 at 3.12 and 1 at 3.14 Å)", "Si": "6 Y (1 at 2.83, 2 at 2.86 and 3 at 2.88 Å) [octahedron, angles 86 to 95°]", "As": "6 Y (4 at 2.89 and 2 at 2.92 Å) [AsY₆ octahedron, angles 85 to 95°]", "Te1 and Te2": "6 Y at 3.12 to 3.15 Å [TeY₆ octahedron, angles 83 to 96°]"}, "shortest_distances_of_other_pairs_Å": {"Y–Y": 3.91}, "lowest_mixture_of_other_formulas": [{"formula": "Y8Si3AsTe4", "space_group": "R-3m", "share_of_atoms": 0.667, "formation_energy_eV_per_atom": -1.448, "structure_is_from": "Alexandria"}, {"formula": "Y4SiAsTe2", "space_group": "P2/m", "share_of_atoms": 0.333, "formation_energy_eV_per_atom": -1.567, "structure_is_from": "Alexandria"}], "energy_above_that_mixture_meV_per_atom": 0}, "structure": {"cell": {"a": 18.622, "b": 4.207, "c": 8.562, "beta": 104.62}, "sites": [["Y", "4i", 0.1617, 0, 0.1035], ["Y", "4i", 0.1737, 0, 0.5662], ["Y", "4i", 0.4909, 0, 0.7637], ["Si", "4i", 0.3336, 0, 0.6676], ["As", "2a", 0, 0, 0], ["Te", "2c", 0, 0, 0.5], ["Te", "4i", 0.335, 0, 0.1661]], "relaxed_in": "r²SCAN+rVV10", "before_relaxation": {"source": "a calculated one from the Alexandria database", "space_group": "C2/m", "cell": {"a": 18.682, "b": 4.221, "c": 8.607, "beta": 104.69}, "sites": [["Y", "4i", 0.1618, 0, 0.104], ["Y", "4i", 0.1737, 0, 0.5655], ["Y", "4i", 0.4908, 0, 0.7638], ["Si", "4i", 0.3334, 0, 0.6673], ["As", "2a", 0, 0, 0], ["Te", "2c", 0, 0, 0.5], ["Te", "4i", 0.335, 0, 0.1663]]}}, "notes_on_the_results": {"notes": ["Through its 1 As and 3 Te, Y1 shares edges with 5 Y, and corners with 10 Y (Y–As/Te–Y 83 to 180°). Through its 3 Te, Y2 shares edges with 3 Y, and corners with 9 Y (Y–Te–Y 83 to 180°). Through its 2 As and 3 Te, Y3 shares edges with 8 Y, and corners with 9 Y (Y–As/Te–Y 84 to 180°). That count leaves out Si.", "The formation energy is relative to hcp Y (ferromagnetic in r²SCAN+rVV10, unlike the real metal; the moments lower that metal by about 40 meV per Y atom), diamond Si, grey As and trigonal Te.", "The relaxed crystal is itself among the listed phases, one from Alexandria.", "No lower state came from starting with parallel spins."], "on_the_method": {"known_error": "On compounds with a large volume per atom in our tests, it missed measured formation enthalpies by 0.06 eV per atom and volumes by 1.7% on average. Its competing phases and elements may have used any of our builds. Put on one zero, their energies agreed within 0.13 meV per atom in nine of ten, but about one magnetic run in fifty ended in another state."}}, "run_times": {"relaxation_and_ground_state": ["The learned potential PET-MAD, first guess at the structure, which DFT may not use (12 atoms): 15 s on 4 vCPUs (AMD EPYC).", "r²SCAN+rVV10 single point (12 atoms, 36 k-points, spin-polarised): 16 s on 4 vCPUs (AMD EPYC).", "r²SCAN+rVV10 single point, 4 runs (12 atoms): from 6 s (108 k-points, light settings) to 14 s (288 k-points) on 16 vCPUs (AMD EPYC), summing to 43 s.", "r²SCAN+rVV10 relaxation (12 atoms, 135 k-points, 5 steps): 16 s on 16 vCPUs (AMD EPYC).", "r²SCAN+rVV10 single point with band energies (12 atoms, 160 k-points, bands at 225 k-points): 22 s on 16 vCPUs (AMD EPYC).", "r²SCAN+rVV10 single point with density of states (12 atoms, 80 k-points, 640-point k-mesh for the density of states): 21 s on 16 vCPUs (AMD EPYC).", "r²SCAN+rVV10+SOC single point with density of states (12 atoms, 80 k-points, 640-point k-mesh for the density of states): 65 s on 16 vCPUs (AMD EPYC).", "Together these used 47 vCPU-minutes."]}}